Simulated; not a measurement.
{"formula": "LiV2O4", "space_group": "R-3m", "property": "band gap", "method": {"name": "HSE06, without phonons or spin–orbit coupling", "program": "dft", "known_error": "In our tests on seven magnetic oxides of Ti or V, HSE06's gap was 0.9 to 2.2 eV wider than the measured one."}, "notes": ["Those differ slightly, which adds to the error of any difference between the runs, and can by itself fail a check.", "The least direct gap is taken within one spin.", "HSE06's band edges were sought on its k-mesh, at points where the ground state's bands lie at or near their edges, and where its own levels pointed to a narrower gap. So a place that symmetry doesn't fix is usually taken from those bands, and is only rough.", "HSE06 can hold up moments and open a false gap in a compound that is really a metal, as many with one d electron or a mixed valence are.", "Coordinates of k are in the reciprocal axes of the conventional cell.", "The remaining notes are on the crystal's structure and ground state.", "r²SCAN+U can choose the wrong magnetic order, or give one to a crystal that really has none.", "With a U, an order of the d orbitals can distort a crystal far more than it really does."], "caution": "Some of these results are doubtful; see the notes after them.", "structure": {"cell": {"a": 5.849, "c": 14.155}, "sites": [["Li", "6c", 0, 0, 0.3753], ["V", "3a", 0, 0, 0], ["V", "9d", 0.5, 0, 0.5], ["O", "6c", 0, 0, 0.2394], ["O", "18h", 0.1523, 0.8477, 0.0872]], "relaxed_in": "r²SCAN+U (U = 1 eV on V)", "starting_structure": "a measured one from the Crystallography Open Database"}, "values": {"band_gap_eV": 0.36, "gap_type": "indirect", "valence_top_at": "near k = (0.2, 0.4, 1)", "conduction_bottom_at": "zone-boundary point k = (0.5, 0, 0.5)", "least_direct_gap_eV": 0.41, "least_direct_gap_at": "zone-boundary point k = (0.5, 0, 0.5)", "sizes_of_the_largest_moments_within_atomic_spheres_μB": {"V": 1.36}}, "ground_state": {"method": "r²SCAN+U", "program": "dft", "energy_above_hull_meV_per_atom": 25, "band_gap_eV": 0.0, "magnetic_order": "ferromagnetic"}, "notes_on_the_results": {"notes": ["Both edges belong to the majority spin.", "HSE06's state is the lower of two that were found with the d or f orbitals filled differently, by 3 meV per atom.", "The remaining notes are on the crystal's structure and ground state.", "The crystal's structure is within 0.1 Å of space group Fd-3m.", "The crystal's relaxation began in space group Fd-3m with 14 atoms in the primitive cell, and didn't keep that symmetry.", "The V ions lie on a symmetry axis and, by a rough count from the net moment, may have their d level partly filled, and no run started from a Jahn–Teller distortion that alternates from ion to ion. So r²SCAN+U could have missed a gap that needs such a distortion, or an order of the orbitals or charges.", "The crystal comes out as a metal with its U, which suits insulators: a U favours moments, and an order of charges or orbitals that would open a gap can be missed."]}, "run_times": {"this_property": ["HSE06 single point with band energies (14 atoms, 5×5×5 k-mesh, bands at 13 k-points, spin-polarised): 85 s on 16 vCPUs (AMD EPYC).", "PBEsol+U single point, 4 runs (14 atoms, 16 k-points, spin-polarised): 7 to 9 s each on 4 vCPUs (AMD EPYC), summing to 31 s.", "PBEsol+U search for the lowest filling of the orbitals (14 atoms, 16 k-points, spin-polarised, light settings): 1.9 min on 4 vCPUs (AMD EPYC).", "HSE06 single point with band energies, 2 runs (14 atoms, 5×5×5 k-mesh, spin-polarised): 6.4 min (bands at 7 k-points) and 8.7 min (bands at 13 k-points) on 16 vCPUs (AMD EPYC).", "Together these used 4.6 vCPU-hours."]}}